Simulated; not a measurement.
{"formula": "Sr3SeO6", "space_group": "P2_1/c", "property": "Bader charges", "method": {"name": "r²SCAN, with Bader's analysis of the density", "program": "our DFT code", "known_error": "In our tests on over 100 crystals, our DFT code's and VASP's mean charges of an element differed by 0.01 e in the median, and by about 0.3 e at most, in perchlorates, where our DFT code's match a calculation with all the electrons."}, "notes": ["A Bader charge is not an oxidation state: in a salt it's usually smaller, and in an alloy it also counts how the atoms share the space.", "Our own script averages the atoms' charges, and gives any maximum of the density on a bond between two like atoms of a non-metal or metalloid to those atoms.", "The remaining notes are on the crystal's structure and ground state.", "The crystal lies 26 meV per atom above another structure of this formula, one built by analogy with a form of Sr₃WO₆, in space group Cc.", "The gap in r²SCAN is typically 20 to 30% too narrow, by our tests."], "values": {"mean_charges_e": {"Sr": 1.61, "Se": 2.9, "O": -1.29}, "mean_basin_volumes_Å3": {"Sr": 16.3, "Se": 6.3, "O": 13.8}}, "structure": {"cell": {"a": 5.78, "b": 5.84, "c": 9.974, "beta": 124.71}, "sites": [["Sr", "2a", 0, 0, 0], ["Sr", "4e", 0.26, 0.0369, 0.7506], ["Se", "2d", 0.5, 0, 0.5], ["O", "4e", 0.2116, 0.0236, 0.2869], ["O", "4e", 0.2881, 0.6816, 0.0368], ["O", "4e", 0.3694, 0.2494, 0.0452]], "relaxed_in": "r²SCAN", "starting_structure": "a calculated one from the Alexandria database"}, "ground_state": {"method": "r²SCAN", "program": "our DFT code", "energy_above_hull_meV_per_atom": 26, "magnetic_order": "none"}, "run_times": {"this_property": ["Our DFT code, r²SCAN single point with Bader charges (20 atoms, 150 k-points): 13 s on 16 vCPUs (AMD EPYC)."]}}